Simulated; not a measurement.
{"formula": "C14H10Br2N2", "space_group": "P2_1/c", "property": "orbital make-up of the electronic states", "method": {"name": "r²SCAN+rVV10, with Löwdin's projections of the states", "program": "our DFT code", "known_error": "In our tests on 61 crystals, our DFT code and VASP agreed within 0.05 eV on a centre and 1 point on a share nine times in ten, but another choice of orbitals often changes a share by 10 to 60% of itself, and typically moves a centre by 0.1 eV, or by 0.3 for an early metal's d and 0.7 for a metal's p."}, "notes": ["Our DFT code projects the states on free atoms' orbitals, made orthogonal by Löwdin's method, and our own script averages over energy, so counts and shares are approximate.", "A shell's centre is the mean energy of the middle 80% of its filled states, over all its element's atoms, and its marks are the means around their 10% and 90% points. Its count includes its share of the bonds, so a formally empty shell has one too.", "What a shell has below the lowest energy that is counted, as in the 2s bands of N, O and F, is left out, so its count can be short.", "Energies are from the valence-band top, and states are counted down to −12 eV. A shell may have gaps between its marks, so its centre is a mean and needn't be a level. Weight in a distant band can pull a mark far out, and the centre too.", "The shares of the highest filled and the lowest empty state are means over any states that are degenerate with them. Those within 0.3 eV can differ, since a flatter band nearby can outweigh that state.", "The rest of the states lies in shells that aren't named, such as most elements' outer s, or in no orbital, as between the atoms.", "These states are calculated without spin–orbit coupling, which would split Br 4p.", "The remaining notes are on the crystal's structure and ground state.", "In a crystal of molecules, the gap in r²SCAN+rVV10 was typically 35 to 45% narrower than by G₀W₀ in our tests."], "values": {"filled_shells": {"C 2p": {"electrons_per_atom": 2.8, "centre_eV": -4.88, "lower_mark_eV": -9.5, "upper_mark_eV": -1.1}, "H 1s": {"electrons_per_atom": 0.7, "centre_eV": -5.89, "lower_mark_eV": -9.9, "upper_mark_eV": -3.0}, "N 2p": {"electrons_per_atom": 3.3, "centre_eV": -3.73, "lower_mark_eV": -8.7, "upper_mark_eV": -0.1}, "Br 4p": {"electrons_per_atom": 5.0, "centre_eV": -2.61, "lower_mark_eV": -5.7, "upper_mark_eV": -1.0}}, "shares_within_0.3_eV_of_the_valence_band_top_percent": {"N 2p": 44, "C 2p": 39, "Br 4p": 5, "H 1s": 4, "the rest": 8}, "shares_within_0.3_eV_of_the_conduction_band_bottom_percent": {"C 2p": 81, "N 2p": 14, "Br 4p": 1, "the rest": 3}, "shares_of_the_highest_filled_state_percent": {"C 2p": 75, "N 2p": 20, "Br 4p": 4}, "shares_of_the_lowest_empty_state_percent": {"C 2p": 80, "N 2p": 14, "Br 4p": 1, "the rest": 4}}, "structure": {"cell": {"a": 6.81, "b": 3.885, "c": 23.131, "beta": 90.05}, "sites": [["C", "4e", -0.0119, 0.0864, 0.3228], ["C", "4e", 0.0496, 0.2318, 0.4387], ["C", "4e", 0.1264, 0.6783, 0.5868], ["C", "4e", 0.1575, 0.7523, 0.645], ["C", "4e", 0.1648, 0.0013, 0.349], ["C", "4e", 0.2004, 0.069, 0.4076], ["C", "4e", 0.3804, 0.529, 0.9368], ["H", "4e", 0.0359, 0.5283, 0.2224], ["H", "4e", 0.0768, 0.2198, 0.9841], ["H", "4e", 0.2389, 0.551, 0.5614], ["H", "4e", 0.2949, 0.6847, 0.6658], ["H", "4e", 0.4879, 0.6856, 0.9138], ["N", "4e", 0.4125, 0.0638, 0.4895], ["Br", "4e", 0.3613, 0.7029, 0.8013]], "relaxed_in": "r²SCAN+rVV10", "starting_structure": "a measured one from the Crystallography Open Database"}, "ground_state": {"method": "r²SCAN+rVV10", "program": "our DFT code", "energy_above_hull_meV_per_atom": 359, "magnetic_order": "none"}, "notes_on_the_results": {"notes": ["The remaining notes are on the crystal's structure and ground state.", "Its volume ends 7% smaller than in the measured structure from which it began. The calculation leaves out thermal and zero-point expansion."]}, "run_times": {"this_property": ["Our DFT code, r²SCAN+rVV10 single point with density of states (56 atoms, 84 k-points, 336-point k-mesh for the density of states): 93 s on 16 vCPUs (AMD EPYC)."]}}